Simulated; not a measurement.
{"formula": "Hf2PdSb3", "space_group": "P-4m2", "property": "electric field gradients and quadrupole couplings", "method": {"name": "r²SCAN", "program": "our DFT code", "known_error": "In our tests on 74 crystals, 83 quadrupole couplings of various elements lay typically 10% from the measured ones, and within 25% four times in five, though small ones can be far off."}, "notes": ["The gradients are for atoms at rest. Vzz is the tensor's principal value of largest size. A coupling is the size of eQVzz/h, for the isotope's tabulated quadrupole moment Q (Stone, IAEA, INDC(NDS)-0833, 2021). A site's number counts its element's sites in the structure's order.", "Spin–orbit coupling is left out, which can move the gradients at and beside Hf and Sb. In our tests it moved some heavy elements' by next to nothing, and Bi's in Bi₂Se₃ by over half.", "The gradient at Pd is what is left of large parts that cancel. In our repeats of gradients over 0.3 × 10²¹ V/m² that passed our other checks, our DFT code's and VASP's sizes differed by over a quarter at 3 of 36 sites of Pd and 12 of 55 of Pt."], "caution": "Some of these results are doubtful; see the notes after them.", "values": {"sites": {"Hf": {"Vzz_1e21_V_per_m2": -1.72, "asymmetry": 0.62, "isotope": "177Hf", "quadrupole_coupling_size_MHz": 140, "highest_NQR_line_MHz": 28.9}, "Pd": {"Vzz_1e21_V_per_m2": 9.11, "asymmetry": 0.0, "isotope": "105Pd", "quadrupole_coupling_size_MHz": 145, "highest_NQR_line_MHz": 43.6}, "Sb1": {"Vzz_1e21_V_per_m2": -18.9, "asymmetry": 0.0, "Vzz_axis": "along c", "isotope": "121Sb", "quadrupole_coupling_size_MHz": 248, "highest_NQR_line_MHz": 74.4}, "Sb2": {"Vzz_1e21_V_per_m2": 6.09, "asymmetry": 0.89, "Vzz_axis": "along c (towards a neighbouring Hf)", "isotope": "121Sb", "quadrupole_coupling_size_MHz": 79.9, "highest_NQR_line_MHz": 21.5}}}, "structure": {"cell": {"a": 3.934, "c": 8.568}, "sites": [["Hf", "2g", 0, 0.5, 0.2622], ["Pd", "1a", 0, 0, 0], ["Sb", "1b", 0.5, 0.5, 0], ["Sb", "2g", 0, 0.5, 0.6209]], "relaxed_in": "r²SCAN", "starting_structure": "a calculated one from the Materials Project"}, "ground_state": {"method": "r²SCAN", "program": "our DFT code", "energy_above_hull_meV_per_atom": 91, "magnetic_order": "none"}, "notes_on_the_results": {"notes": ["By Löwdin's projections, Sb1's p orbital along the axis of Vzz holds 1.27 electrons, and the two across it 1.14 each on average; Sb2's p orbital along the axis of Vzz holds 1.17 electrons, and the two across it 1.20 each on average. These counts move charge from anions to cations, so they compare only between sites with like neighbours, and to about 0.03 electron. In our tests an imbalance of under 0.2 electron followed the gradient poorly.", "At Hf and Pd, a coarser mesh of k-points may change the gradient by up to a quarter, or by 0.04 × 10²¹ V/m² where it is small.", "Where the asymmetry is near 1, Vzz's sign and axis say little."]}, "run_times": {"this_property": ["Our DFT code, r²SCAN single point with electric field gradients (6 atoms, 3,072 k-points): 16 s on 16 vCPUs (AMD EPYC).", "Our DFT code, r²SCAN single point with electric field gradients (6 atoms, 1,440 k-points): 38 s on 4 vCPUs (AMD EPYC).", "Our DFT code, r²SCAN single point (6 atoms, 648 k-points): 25 s on 4 vCPUs (AMD EPYC).", "Together these used 8.5 vCPU-minutes."]}}